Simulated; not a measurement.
{"formula": "K2NpPuSe4", "space_group": "P2/m", "property": "refractive index and optical absorption", "method": {"name": "r²SCAN+rVV10 by independent particles, moved to HSE06's gap, without excitons, local fields, phonons or spin–orbit coupling", "program": "dft", "known_error": "We have no test on magnets, and in our tests on 54 other crystals with direct gaps over 1.2 eV, it missed the refractive index measured below the gap by 3% on average."}, "notes": ["Spin–orbit coupling, which is left out, splits a partly filled f shell, and may change the gap and this spectrum markedly.", "The onsets share the error of HSE06's gap. We have no test on such magnets, and in our tests on four magnetic dioxides of actinides HSE06 missed the measured gap by 0.3 eV on average.", "Coordinates of k are in the reciprocal axes of the conventional cell.", "The remaining notes are on the crystal's structure and ground state.", "A partly filled 5f shell has several states in r²SCAN, and a calculation can end in one that is up to 0.1 eV per atom above the lowest, with another gap and another ranking of the magnetic orders.", "The ground state's moments on neptunium and plutonium are the spins alone, without the orbital moments that spin–orbit coupling brings. The real moments on neptunium and plutonium, and their order, may be quite different, or they may vanish.", "r²SCAN puts the filled 5f levels of neptunium and plutonium too high and the empty ones too low, so the real gap may be much wider than r²SCAN's.", "r²SCAN+rVV10 can choose the wrong magnetic order, or give one to a crystal that really has none."], "caution": "Some of these results are doubtful; see the notes after them.", "values": {"refractive_index_at_long_wavelengths": 2.4, "electronic_permittivity": 5.76, "refractive_index_at_589_nm": 2.64, "refractive_index_at_589_nm_by_polarisation": {"at 31° from c": 2.3, "at 12° from a": 2.89, "along b": 2.82}, "birefringence_at_long_wavelengths": 0.366, "birefringence_at_589_nm": 0.594, "abbe_number": null, "onset_of_direct_absorption_at_1_per_μm_eV": 1.78, "onset_above_band_gap_eV": 0.23, "onset_of_direct_absorption_at_10_per_μm_eV": 2.03, "direct_absorption_at_589_nm_per_μm": 16, "efficiency_of_an_ideal_solar_cell_0.5_μm_thick_by_direct_absorption_percent": 24.6}, "structure": {"cell": {"a": 7.416, "b": 4.319, "c": 7.928, "beta": 108.34}, "sites": [["K", "1a", 0, 0, 0], ["K", "1e", 0.5, 0.5, 0], ["Np", "1f", 0, 0.5, 0.5], ["Pu", "1g", 0.5, 0, 0.5], ["Se", "2m", 0.2377, 0, 0.7115], ["Se", "2n", 0.2636, 0.5, 0.2892]], "relaxed_in": "r²SCAN+rVV10", "starting_structure": "a calculated one from the Alexandria database"}, "ground_state": {"method": "r²SCAN+rVV10", "program": "dft", "energy_above_hull_meV_per_atom": 0, "magnetic_order": "ferromagnetic"}, "notes_on_the_results": {"notes": ["Every transition is moved up by 1.07 eV, which makes the least direct gap 1.56 eV, as in HSE06. The band gap in HSE06 is 1.54 eV, and without phonons nothing is absorbed between the two.", "The transition across r²SCAN+rVV10's least direct gap, at the zone-boundary point k = (0.5, 0.5, −0.5), is forbidden or nearly so: its Kane energy 2|p|²/m is under 0.01 eV. The first transition at that point whose mean Kane energy is 1 eV or more lies 0.72 eV higher.", "Some polarisation reaches 1 per μm at 1.75 eV, and at 2.05 eV all of them do, a spread of 0.31 eV. The first polarisation lies along b and the last perpendicular to the ab plane, 90° apart.", "Up to 9 eV, the mean ε₂, smoothed by 0.1 eV, has peaks of 3.0 at 2.1 eV, 2.8 at 2.7 eV, 5.4 at 5.4 eV and 7.2 at 8.4 eV.", "Light of 589 nm lies above the direct gap, so the index there is the real part of a complex one, which we haven't tested and which can change fast with the wavelength. The mean index doesn't rise from 656 nm to 486, where it is 2.88 and 2.55, so it has no Abbe number.", "Sunlight (AM1.5G) offers 27.5 mA/cm² above the band gap of 1.54 eV, of which a film 500 nm thick on a mirror, with no reflection at its front, absorbs 21.5. With only the radiative loss of a perfect absorber with that gap, a film's efficiency would be 24.6%. That is as uncertain as the absorption near the edge.", "The shift exceeds the gap that it corrects, so the strength of the absorption near the edge is uncertain. Where that absorption is strong, the index is uncertain too, even at long wavelengths. In a magnet one shift for all transitions is crude, and those within an ion's own shell, which colour many such crystals, are missing. With Np and Pu, spin–orbit coupling could lower the edge by anything from almost nothing to about 1.2 eV, and no value from this spectrum is corrected for that. If p, d or f levels of Np and Pu form a band edge, spin–orbit coupling mixes them, which can brighten a weak or forbidden transition, though not one that parity forbids, and can shrink the spread between polarisations. r²SCAN+rVV10 misplaces the f levels of Np and Pu, so the transitions from or to them are unreliable."]}, "run_times": {"this_property": ["HSE06 single point with band energies, with its SCF unconverged (8 atoms, 45 k-points, bands at 8 k-points, spin-polarised): 44 s on 16 vCPUs (AMD EPYC).", "HSE06 single point with band energies, 2 runs (8 atoms, 45 k-points, bands at 8 k-points, spin-polarised): 5.0 to 36 min each on 16 vCPUs.", "PBEsol+U single point, 2 runs (8 atoms, 12 k-points, spin-polarised): 21 s to 3.8 min each on 4 vCPUs (Intel Xeon).", "PBEsol+U search for the lowest filling of the orbitals (8 atoms, 12 k-points, spin-polarised, light settings): 3.2 min on 4 vCPUs (Intel Xeon).", "r²SCAN+rVV10 single point with independent-particle optics, 2 runs (8 atoms, 192 k-points, spin-polarised): 8.0 min (1 k-point for the optics, 35 empty bands) and 24 min (67 empty bands, k·p interpolation between the k-points) on 16 vCPUs (Intel Xeon).", "Together these used 20 vCPU-hours."]}}